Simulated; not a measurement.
{"formula": "SrTiO3", "space_group": "Pm-3m", "property": "a dopant's or impurity's charge states, levels and formation energy", "of": {"defect": "F on O's site"}, "series": ["Guests on O's site in SrTiO3 (Pm-3m)", "F on O's site in different crystals"], "results": {"r²SCAN": {"method": {"name": "r²SCAN supercell at one k-point, searched from several starting structures in PBEsol, corrected for its size, and set against HSE06's band edges, with the energies of the states that are stable or nearly so from a larger supercell of 130 atoms", "program": "VASP 6.6.1 for the supercells and the alignment of the band edges, and our DFT code for the host's permittivities, gap in HSE06 and competing phases, with our own scripts for the search, the relaxations and the size correction", "known_error": "As it's run here, 16 levels of single donors were 0.12 eV from measured ones on average, or 39% of their mean depth. It gave no value for 4 more, which may be the harder ones. The tests of the method as it's run here weren't blind: the calculation, and our rules for which values count, were refined after results on those cases had been seen, though nothing was fitted to them. With earlier builds and no larger supercell, a blind test missed our pass mark on 20 donors, whose depths were 0.15 eV from measured ones on average (75% of the mean depth). Formation energies were checked only for 8 interstitial 3d metals in Si, and were 0.43 eV (16%) from measured ones on average, and mostly too low.", "formation_energies": "They are VASP's, all lowered by 0.10 eV, which is our DFT code's difference from it on single points at a charge of +1, each with its own elements. That is because VASP's PAW files here are lighter."}, "values": {"host_band_gap_in_HSE06_eV": 3.33, "stable_charges": [1, 0], "further_charges_may_be_stable": true, "transition_levels": [{"charges": "+1/0", "rests_on": "a hydrogen-like model with r²SCAN's band mass", "above_valence_band_eV": 3.33, "below_conduction_band_eV": 0.0, "kind": "shallow donor"}], "formation_energy_with_fermi_level_at_valence_band_top_eV": {"+1": -3.25, "0": 0.08}, "formation_energy_with_fermi_level_in_mid_gap_eV": -1.58, "growth_for_these_energies": {"favours_the_defect": "most", "chemical_potentials_from_elements_at_0_K_eV": {"F": -5.22, "O": -4.68}, "in_equilibrium_with": ["solid TiO from the Materials Project", "solid SrF₂ from the Materials Project"]}}, "bader_charges": {"method": "Bader's partition of r²SCAN's density in our DFT code, on VASP's structures and spins, in units of e. They are usually much smaller than formal charges.", "by_the_cell's_charge": {"+1": {"guest": -0.84, "atom_that_it_replaces": -1.32, "nearest_neighbours": [{"element": "Sr", "count": 4, "mean_charge": 1.64, "in_the_perfect_crystal": 1.63}, {"element": "Ti", "count": 2, "mean_charge": 2.32, "in_the_perfect_crystal": 2.34}]}}}, "second_code": {"method": "Our DFT code repeated the stable states in r²SCAN as single points on VASP's structures and spins, with its own PAW files and its own energies of the elements. It then searched each for a lower electronic state, with the spin free and the atoms held. The structures, the band edges, any change in a larger supercell and any hydrogen-like estimate are taken from the first calculation, so those aren't checked.", "formation_energy_from_the_elements_in_mid_gap": {"VASP_eV": -2.02, "dft_eV": -2.12, "difference_as_percent": -4.9}, "search_by_charge": {"+1": "It found no state more than 0.05 eV lower."}}}, "HSE06": {"method": {"name": "HSE06 supercell at one k-point, with the atoms relaxed from where r²SCAN left them after a search in PBEsol, and corrected for its size, with r²SCAN's changes of energy in a larger supercell of 130 atoms", "program": "Our DFT code, after the semilocal runs in VASP 6.6.1, with our own scripts for the search, the relaxations and the size correction", "known_error": "As it's run here, 19 levels of single donors were 0.10 eV from measured ones on average, or 32% of their mean depth. It gave no value for 1 more, which may be the harder ones. The tests of the method as it's run here weren't blind: the calculation, and our rules for which values count, were refined after results on those cases had been seen, though nothing was fitted to them. With an earlier build of VASP, no larger supercell and the atoms held, a blind test missed our pass mark on 20 donors, whose depths were 0.13 eV from measured ones on average (59% of the mean depth)."}, "values": {"host_band_gap_eV": 3.33, "stable_charges": [1, 0], "further_charges_may_be_stable": true, "transition_levels": [{"charges": "+1/0", "rests_on": "a hydrogen-like model with r²SCAN's band mass", "above_valence_band_eV": 3.33, "below_conduction_band_eV": 0.0, "kind": "shallow donor"}]}}, "DD-RSH-CAM": {"method": {"name": "DD-RSH-CAM supercell at one k-point, with the atoms relaxed from where r²SCAN left them after a search in PBEsol, and corrected for its size, with r²SCAN's changes of energy in a larger supercell of 130 atoms", "program": "Our DFT code, after the semilocal runs in VASP 6.6.1, with our own scripts for the search, the relaxations and the size correction", "known_error": "As it's run here, 20 levels of single donors were 0.15 eV from measured ones on average, or 50% of their mean depth, and mostly too deep. The tests of the method as it's run here weren't blind: the calculation, and our rules for which values count, were refined after results on those cases had been seen, though nothing was fitted to them. With an earlier build of VASP, no larger supercell and the atoms held, a blind test missed our pass mark on 17 donors, whose depths were 0.19 eV from measured ones on average (79% of the mean depth)."}, "values": {"host_band_gap_eV": 4.27, "stable_charges": [1, 0], "further_charges_may_be_stable": true, "transition_levels": [{"charges": "+1/0", "rests_on": "a hydrogen-like model with r²SCAN's band mass", "above_valence_band_eV": 4.27, "below_conduction_band_eV": 0.0, "kind": "shallow donor"}]}}}, "agreement": "The functionals r²SCAN, HSE06 and DD-RSH-CAM agree that this defect can turn positive (a donor level), and that it is stable at a charge of +1 and 0. A level counts here however deep it is, and needn't dope the crystal. Further charges may be stable in each. The one level that can be compared is (+1/0): r²SCAN, HSE06 and DD-RSH-CAM make it shallow by the same hydrogen-like model, and differ by under 1% of the gap. These results aren't independent: the hybrids start from r²SCAN's structures and spins, or from each other's, and try no other charge, and r²SCAN takes HSE06's band edges.", "formation_energy_from_the_elements_in_mid_gap": {"about": "The guest comes from its element at 0 K, and any atom that it replaces returns to its own, so no compound limits their chemical potentials. The Fermi level is in the middle of HSE06's gap, and each method has its own lowest charge there. The elements have r²SCAN's structures and magnetic orders in each method, but for weak moments and moves worth under 0.05 eV, and any change that r²SCAN found in a larger supercell is added in each. Unless it's noted otherwise, the r²SCAN and rev-vdW-DF2 values are VASP's, shifted by our DFT code's difference from it on single points in r²SCAN. The HSE06 value comes from the same code and supercells as its levels, with no dispersion forces. The rev-vdW-DF2 value comes from single points in VASP on r²SCAN's structures and spins, at each charge within 0.5 eV of the lowest in r²SCAN. HSE06's and rev-vdW-DF2's formation energies haven't been checked against measurements.", "r²SCAN": {"program": "VASP, shifted towards our DFT code", "charge": 1, "energy_eV": -2.12}, "HSE06": {"program": "our DFT code", "charge": 1, "energy_eV": -2.17, "by_charge_with_fermi_level_at_valence_band_top_eV": {"+1": -3.83}}, "rev-vdW-DF2": {"program": "VASP, shifted towards our DFT code", "charge": 1, "energy_eV": -1.86}, "agreement": {"on_the_sign": "they agree", "spread_eV": 0.31, "spread_as_percent_of_the_mean_size": 15}}, "explaining_quantities": {"about": "These are for the first supercell, and the charges that came out stable, except those whose energy is only an estimate. Each functional relaxes from the last one's structure, and stops once it's predicted to gain under 8 meV more (16 in r²SCAN, after its first step), so distances may be a few hundredths of an Å off its own minimum, or still the last one's. One k-point can split bonds that should be equal, by as much as 6% for a soft centre in a narrow gap, and so a splitting of that size doesn't show a real distortion. A guest's move off its site may be false too. Orbitals are Kohn–Sham ones at the supercell's one k-point, which misses the band edges, and count from that functional's own valence-band top with no correction for the cell's charge, so they aren't transition levels. The nearest atoms needn't all be bonded.", "host_band_edges_on_r²SCAN's_structure_with_the_mean_potentials_aligned": {"r²SCAN": {"valence_band_top_eV": 0.0, "conduction_band_bottom_eV": 2.24}, "HSE06": {"valence_band_top_eV": -0.7, "conduction_band_bottom_eV": 2.63}}, "r²SCAN": {"moments_and_shares": "within VASP's atomic spheres", "nearest_atoms_of_the_replaced_atom_Å": {"Ti": [1.95, 1.95]}, "by_charge": {"+1": {"no_atom_moved_in_this_functional": true, "nearest_atoms_Å": {"Ti": [2.1, 2.1]}, "guest_off_its_site_Å": 0.01, "largest_move_of_a_host_atom_Å": 0.15, "the_cell's_moment_μB": 0, "highest_filled_orbital": {"eV": -0.16, "percent_on_the_guest": 0}, "lowest_empty_orbital": {"eV": 2.63, "percent_on_the_guest": 0}}}}, "HSE06": {"moments_and_shares": "Hirshfeld's and Voronoi's, in our DFT code", "nearest_atoms_of_the_replaced_atom_Å": {"Ti": [1.95, 1.95]}, "by_charge": {"+1": {"nearest_atoms_Å": {"Ti": [2.12, 2.12]}, "guest_off_its_site_Å": 0.01, "largest_move_of_a_host_atom_Å": 0.16, "the_cell's_moment_μB": 0, "highest_filled_orbital": {"eV": -0.17, "percent_on_the_guest": 0}, "lowest_empty_orbital": {"eV": 3.76, "percent_on_the_guest": 0}}}}, "DD-RSH-CAM": {"moments_and_shares": "Hirshfeld's and Voronoi's, in our DFT code", "nearest_atoms_of_the_replaced_atom_Å": {"Ti": [1.95, 1.95]}, "by_charge": {"+1": {"nearest_atoms_Å": {"Ti": [2.11, 2.12]}, "guest_off_its_site_Å": 0.01, "largest_move_of_a_host_atom_Å": 0.16, "the_cell's_moment_μB": 0, "highest_filled_orbital": {"eV": -0.17, "percent_on_the_guest": 0}, "lowest_empty_orbital": {"eV": 4.71, "percent_on_the_guest": 0}}}}}, "structure": {"host": {"relaxed_in": "r²SCAN", "relaxed_by": "our DFT code", "cell": {"a": 3.907}, "sites": [["Sr", "1a", 0, 0, 0], ["Ti", "1b", 0.5, 0.5, 0.5], ["O", "3c", 0, 0.5, 0.5]], "starting_structure": "a measured one from the Crystallography Open Database"}, "defect_in_r²SCAN": {"supercell_vectors_Å": [[3.907, 7.813, 3.907], [3.907, 3.907, -7.813], [-3.907, 7.813, -3.907]], "the_16_nearest_atoms_from_the_guest_by_charge_Å": {"+1": [["Ti", -2.1, 0.0, 0.01], ["Ti", 2.1, 0.0, 0.02], ["O", 1.9, 1.94, 0.01], ["O", -1.9, -1.94, 0.01], ["O", 1.91, -1.94, 0.01], ["O", -1.92, 1.93, 0.02], ["O", -1.93, 0.0, -1.92], ["O", 1.93, -0.01, -1.93], ["O", 1.91, 0.0, 1.95], ["O", -1.91, 0.0, 1.95], ["Sr", -0.01, -1.97, -1.96], ["Sr", 0.0, 1.97, -1.97], ["Sr", 0.01, 1.96, 1.99], ["Sr", 0.0, -1.97, 1.99], ["O", 0.0, -0.01, -3.9], ["O", 3.92, 0.0, 0.02]]}}}, "notes": {"on all the methods": ["The perfect crystal gains by a distortion that a defect or a carrier set off in another calculation, so it is probably unstable at 0 K. These numbers count from the undistorted form, and a state whose cell has taken up that distortion comes out too low.", "Charges from +1 to −1 were calculated, in a supercell of 60 atoms whose images lie 9.6 Å apart. There, at one mean-value k-point, away from Γ, VASP relaxed eleven defect structures with PBEsol, and then, with r²SCAN, the best at each charge that the defect held. A relaxation stops, often at its first step in the second functional, once it is predicted to gain under 4 meV more in the first or 8 meV in the second (16 after its first step), and that gain is counted. One that runs out of steps may have up to 50 meV left. The size correction (after Kumagai and Oba) uses a static permittivity taken as over 200. In our DFT code's perturbation theory with r²SCAN a polar vibration is imaginary, at 91i cm⁻¹, so the crystal has no static permittivity of its own, and that vibration is taken as real and very soft. Of the structures in PBEsol, 4 began from random distortions, at a charge of +1. Where PBEsol left other forms near the best there, the lowest few were relaxed in r²SCAN too. That stage found no clearly lower state that is counted. Since the first supercell's size can decide between close structures, one more of them, at a charge of +1, was relaxed in r²SCAN in a larger one too. No clearly lower state came of that.", "At a charge of −1 the extra electrons spread widely from each of the search's usual starting structures that settled in PBEsol, whose conduction band lies too low. So two distorted starting structures were relaxed again at a k-point where that band lies 0.10 eV higher. None gave a settled structure with those electrons localised in the gap. A DX centre isn't ruled out.", "Only the nearest neighbours are listed, so longer bonds may be left out.", "Every value leaves out spin–orbit coupling, which in r²SCAN narrows the host's gap by 0.02 eV (1%).", "The host was relaxed with its symmetry kept. On a coarser k-mesh that both codes took, VASP's gap with the supercell's PAW files differs from our DFT code's in HSE06 by −0.077 eV (−2.3%), and in DD-RSH-CAM by −0.089 eV (−2.1%). The conduction-band bottom is set by our DFT code's gap, so depths below it from VASP's cells would change by as much against VASP's own.", "DD-RSH-CAM's share of exact exchange comes from the electronic permittivity in r²SCAN, and wasn't made self-consistent. Fitted to the screening in the random-phase approximation on r²SCAN's bands, its inverse range is 1.43 Å⁻¹.", "The search can still miss a lower structure. In 91 settled defects of a random sample, twelve further random starting structures at each charge that they held lowered the least energy at some Fermi level by over 0.1 eV in 11, in r²SCAN's first supercell. The median of those falls was 0.4 eV (17% of the gap), and the largest 1.9 eV. Counting unstable charges too, 27 of 424 states fell by over 0.1 eV. This record's values include no such further random structures.", "To scale any error here, 0.1 eV is 3% of this crystal's gap in HSE06. The tests and other runs of ours that the methods' notes cite mostly used earlier builds of the programs."], "on r²SCAN": ["Aligned by the mean electrostatic potential, HSE06's valence-band top lies 0.70 eV below r²SCAN's, and its conduction-band bottom 0.39 eV above r²SCAN's, whose gap is 2.24 eV with the supercell's settings. Unless it is said below, a deep level stays put while those edges move, so its depth changes by that edge's shift.", "With r²SCAN, VASP also relaxed the states that are stable or nearly so in a larger supercell, of 130 atoms whose images lie 12.4 Å apart, and corrected them likewise. That changed their energies by −0.02 eV at +1. The results include those changes, while the structures are the first cell's. Any other charge takes the change of the nearest one that was repeated. Counting from the valence-band top, the first cell alone gave (+1/0) shallow, under 0.01 eV from the conduction-band bottom by a hydrogen-like model.", "The level (+1/0) is shallow: no deeper state of its electron was found by a search that began in PBEsol, and a hydrogen-like model with a calculated band mass of 0.89 free-electron masses binds it by under 0.01 eV.", "At a charge of +1, it has 2 Ti at 2.10 Å and 4 Sr at 2.78 to 2.80 Å, where O had 2 Ti at 1.95 Å and 4 Sr at 2.76 Å.", "F₂ and O₂ are taken as no richer than at 1000 K and 1 bar, and all else is at 0 K. With the Fermi level less than 3.25 eV above the valence-band top its energy is below zero, so it would form until it had pushed the Fermi level back.", "In such a compound of Ti, HSE06's gap may be too wide as well as too narrow, and the levels' depths err with it. The edges' error also passes into the formation energies of charged states, and of those with a shallow or localised carrier.", "The chemical potentials rest on energies at 0 K in r²SCAN, by our DFT code, of the elements, the host and any competing phases, each relaxed within its symmetry and searched for lower magnetic states in small cells. Those phases were picked from lists of known and predicted crystals by earlier calculations and learned potentials' estimates, so one may have been missed. Unmeasured cells that seem to be only the host with a little of the guest weren't counted.", "The formation energy depends only on the difference between the two chemical potentials, and other pairs may give the same."], "on HSE06": ["Our DFT code then relaxed the perfect cell and two of the defect's structures in HSE06, on the same lattice. The perfect cell's atoms hardly moved. The valence-band top is the perfect cell's highest level, moved by HSE06's step from its k-point to the true top, and the gap of 3.3 eV is HSE06's by our DFT code.", "At each structure's end our DFT code searched for a lower electronic state, with the net spin free. The atoms were held in that search, so it can miss a state that is lower only once they have moved. For the states that count it found none more than 0.03 eV lower.", "With r²SCAN, VASP also relaxed the states that are stable or nearly so in a larger supercell, of 130 atoms whose images lie 12.4 Å apart, and corrected them likewise. That changed their energies by −0.02 eV at +1. HSE06 wasn't run in that cell, and its energies at those charges are given the same changes. Any other charge takes the change of the nearest one that was repeated.", "As the Fermi level rises through the gap, the defect's charge goes from +1 to 0. (+1/0) is shallow: no deeper state of its electron was found, and a hydrogen-like model with a calculated band mass of 0.89 free-electron masses binds it by under 0.01 eV. No negative state was found to be stable in the gap.", "Counting from the valence-band top, the study from r²SCAN's energies, in the same gap, has (+1/0) shallow, under 0.01 eV from the conduction-band bottom by a hydrogen-like model.", "At a charge of +1, it has 2 Ti at 2.12 Å and 4 Sr at 2.77 to 2.80 Å, where O had 2 Ti at 1.95 Å and 4 Sr at 2.76 Å.", "In HSE06 some of the charge is in a band at a charge of 0, so that state is left out.", "The defect's own relaxation in HSE06 gained 0.01 eV at +1.", "These further numbers aren't settled. A state at a charge of 0 isn't counted, since some of the charge is in a band. If it is counted, then by HSE06's own states, at +1 and 0, (+1/0) lies 0.25 eV inside the conduction band. The energy of so spread an electron depends on the cell. At its one k-point, the perfect crystal's lowest empty level lies 0.43 eV above the conduction-band bottom, and the electron gains up to 0.18 eV by exchange with itself.", "A shallow level's depth isn't the hybrid's own, since the model takes the mass and permittivity that the study in r²SCAN used. In such a compound of Ti, HSE06's gap may be too wide as well as too narrow, and the levels' depths err with it."], "on DD-RSH-CAM": ["Our DFT code then relaxed the perfect cell and two of the defect's structures in DD-RSH-CAM, on the same lattice. The perfect cell's atoms hardly moved. The valence-band top is the perfect cell's highest level, moved by DD-RSH-CAM's step from its k-point to the true top, and the gap of 4.3 eV is DD-RSH-CAM's by our DFT code. DD-RSH-CAM's share of exact exchange falls from 100% at short range to 18% at long range, which is the inverse of the crystal's electronic permittivity, and is half way between at 0.3 Å. Where a band edge is made of d levels whose shell isn't full, DD-RSH-CAM's gap can be far too wide: by 1 to 3 eV in the monoxides from MnO to NiO (Liu et al., 2020, J. Phys.: Condens. Matter 32, 015502). In our tests it is 0.7 eV too wide in TiO₂, whose shell is empty, and in LiCoO₂, whose cobalt has no moment, it is 6.5 eV where HSE06 gives 4.2.", "At each structure's end our DFT code searched for a lower electronic state, with the net spin free. The atoms were held in that search, so it can miss a state that is lower only once they have moved. For the states that count it found none more than 0.03 eV lower.", "With r²SCAN, VASP also relaxed the states that are stable or nearly so in a larger supercell, of 130 atoms whose images lie 12.4 Å apart, and corrected them likewise. That changed their energies by −0.02 eV at +1. DD-RSH-CAM wasn't run in that cell, and its energies at those charges are given the same changes. Any other charge takes the change of the nearest one that was repeated.", "As the Fermi level rises through the gap, the defect's charge goes from +1 to 0. (+1/0) is shallow: no deeper state of its electron was found, and a hydrogen-like model with a calculated band mass of 0.89 free-electron masses binds it by under 0.01 eV. No negative state was found to be stable in the gap.", "Counting from the valence-band top, the study from r²SCAN's energies, in HSE06's gap of 3.3 eV, has (+1/0) shallow, under 0.01 eV from the conduction-band bottom by a hydrogen-like model.", "At a charge of +1, it has 2 Ti at 2.12 Å and 4 Sr at 2.78 to 2.80 Å, where O had 2 Ti at 1.95 Å and 4 Sr at 2.76 Å.", "In DD-RSH-CAM some of the charge is in a band at a charge of 0, so that state is left out.", "The defect's own relaxation in DD-RSH-CAM gained 0.02 eV at +1.", "These further numbers aren't settled. A state at a charge of 0 isn't counted, since some of the charge is in a band. If it is counted, then by DD-RSH-CAM's own states, at +1 and 0, (+1/0) lies 0.01 eV inside the conduction band. The energy of so spread an electron depends on the cell. At its one k-point, the perfect crystal's lowest empty level lies 0.44 eV above the conduction-band bottom, and the electron gains up to 0.36 eV by exchange with itself.", "A shallow level's depth isn't the hybrid's own, since the model takes the mass and permittivity that the study in r²SCAN used."]}, "run_times": ["HSE06 single point, with a search for lower states, in our DFT code (60 atoms): 207 s on 8 vCPUs (AMD EPYC).", "HSE06 relaxation, with a search for lower states, in our DFT code, 3 runs (60 atoms): 86 to 982 s each on 8 vCPUs (AMD EPYC, Intel Xeon).", "HSE06 band edges of the host in our DFT code (5 atoms): 6 s on 16 vCPUs (AMD EPYC).", "DD-RSH-CAM single point, with a search for lower states, in our DFT code (60 atoms): 386 s on 8 vCPUs (AMD EPYC).", "DD-RSH-CAM relaxation, with a search for lower states, in our DFT code, 3 runs (60 atoms): 120 to 1,414 s each on 8 vCPUs (AMD EPYC).", "DD-RSH-CAM band edges of the host in our DFT code (5 atoms): 7 s on 16 vCPUs (AMD EPYC).", "HSE06 single point of a reference in our DFT code, 2 runs (2 atoms): 5 to 10 s each on 8 vCPUs (AMD EPYC).", "r²SCAN single point, with a search for lower states, in our DFT code, 2 runs (60 atoms): 34 to 46 s each on 8 vCPUs (AMD EPYC).", "r²SCAN single point of a reference in our DFT code, 2 runs (2 atoms): 5 to 12 s each on 8 vCPUs (AMD EPYC)."]}